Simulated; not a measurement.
{"formula": "Nd2GeCl2", "space_group": "P-3m1", "property": "refractive index and optical absorption", "method": {"name": "r²SCAN+rVV10 by independent particles, moved to HSE06's gap, without excitons, local fields, phonons or spin–orbit coupling", "program": "our DFT code", "known_error": "We have no test with 4f electrons held in the core, and in our tests on 54 other crystals with direct gaps over 1.2 eV, it missed the refractive index measured below the gap by 3% on average."}, "notes": ["Local fields would lower the index and the absorption most for light polarised perpendicular to its layers. In our tests on four layered semiconductors, that index less the one within the layers was 0.2 to 0.6 too high, so a large birefringence may be half the real one, and a small one many times too small or of the wrong sign. The 4f electrons of Nd are held in the core, so every transition from or to them is missing, and the real crystal can absorb light below these onsets.", "The onsets share the error of HSE06's gap. In our tests on six semiconductors with 4f electrons in the core, HSE06's gap was narrower than the measured one, mostly an edge of absorption, by 0.35 eV on average and by up to 0.6.", "The remaining notes are on the crystal's structure and ground state.", "Nd is calculated as trivalent, with its 4f electrons held in the core, so their moment and levels are left out. Its PAW file is pslibrary's, regenerated with an added f projector that was set by agreement with VASP.", "Nd is really divalent in salts such as its diiodide, but is held trivalent here. So this crystal may really lie above a mixture that holds Nd²⁺."], "caution": "Some of these results are doubtful; see the notes after them.", "values": {"refractive_index_at_long_wavelengths": 3.53, "electronic_permittivity": 12.7, "refractive_index_at_589_nm": 2.05, "refractive_index_at_589_nm_by_polarisation": {"across c": 1.46, "along c": 3.22}, "birefringence_at_long_wavelengths": 1.135, "birefringence_at_589_nm": 1.756, "abbe_number": null, "onset_of_direct_absorption_at_1_per_μm_eV": 0.79, "onset_above_band_gap_eV": 0.38, "onset_of_direct_absorption_at_10_per_μm_eV": 0.91, "direct_absorption_at_589_nm_per_μm": 35, "efficiency_of_an_ideal_solar_cell_0.5_μm_thick_by_direct_absorption_percent": 8.0}, "structure": {"cell": {"a": 4.248, "c": 9.055}, "sites": [["Nd", "2d", "1/3", "2/3", 0.1855], ["Ge", "1a", 0, 0, 0], ["Cl", "2d", "1/3", "2/3", 0.6438]], "relaxed_in": "r²SCAN+rVV10", "starting_structure": "a calculated one from the Alexandria database"}, "ground_state": {"method": "r²SCAN+rVV10", "program": "our DFT code", "energy_above_hull_meV_per_atom": 0, "magnetic_order_without_4f_moments": "none"}, "notes_on_the_results": {"notes": ["Every transition is moved up by 0.23 eV, which makes the least direct gap 0.79 eV, as in HSE06. The band gap in HSE06 is 0.41 eV, and without phonons nothing is absorbed between the two.", "The transition across r²SCAN+rVV10's least direct gap, at M, is allowed: its Kane energy 2|p|²/m is 1.44 eV, as a mean over polarisations (2.2 across c and 0.00 along c).", "Some polarisation reaches 1 per μm at 0.79 eV, and at 1.30 eV all of them do, a spread of 0.51 eV. By axis, it is first reached at 0.79 eV across c and 1.30 eV along c.", "Up to 8 eV, the mean ε₂, smoothed by 0.1 eV, has peaks of 14 at 1.1 eV, 8.6 at 5.0 eV, 6.6 at 6.9 eV and 4.7 at 7.8 eV.", "Light of 589 nm lies above the direct gap, so the index there is the real part of a complex one, which we haven't tested and which can change fast with the wavelength. The mean index doesn't rise from 656 nm to 486, where it is 2.92 and 1.97, so it has no Abbe number.", "The mean indices, the absorption, its onsets and the efficiency are from n and k averaged over the three principal polarisations, whose permittivities are the eigenvalues of the complex tensor. The electronic permittivity is the mean of those eigenvalues in the static limit, and so needn't be the mean index squared. At 589 nm the three polarisations have indices of 1.46, 1.46 and 3.22, and coefficients 4πk/λ of 45, 45 and 13 per μm. Where the polarisations differ much, a real film or powder can be far from their mean, depending on its grains' size and orientation. Strong transitions at lower photon energies push at least one polarisation's ε₁ near or below zero there. Local fields and those transitions' lifetimes would move and weaken that resonance, so the values at this wavelength are only rough.", "Sunlight (AM1.5G) offers 66.9 mA/cm² above the band gap of 0.41 eV, of which a film 500 nm thick on a mirror, with no reflection at its front, absorbs 55.2 by direct transitions. With only the radiative loss of a perfect absorber with that gap, a film's efficiency would be 8.0%.", "Where absorption is strong near so narrow a direct gap, a small error in that gap changes the index greatly, even at long wavelengths. So the index, the permittivity and any birefringence may be far off.", "The remaining notes are on the crystal's structure and ground state.", "In r²SCAN+rVV10, a gap as narrow as this crystal's is often half the real one, or less."]}, "run_times": {"this_property": ["Our DFT code, HSE06 single point with band energies, 2 runs (5 atoms, 144 k-points): 69 s (bands at 3 k-points) and 2.5 min (bands at 6 k-points) on 16 vCPUs (Intel Xeon).", "Our DFT code, r²SCAN+rVV10 single point with independent-particle optics (5 atoms, 243 k-points, 61 bands, k·p interpolation between the k-points): 58 s on 4 vCPUs (Intel Xeon).", "Our DFT code, r²SCAN+rVV10 single point with independent-particle optics (5 atoms, 243 k-points, 1 k-point for the optics, 19 empty bands): 17 s on 4 vCPUs (Intel Xeon).", "Together these used 63 vCPU-minutes."]}}